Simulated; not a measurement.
{"formula": "KCaUBr6", "space_group": "P-31c", "property": "Bader charges", "method": {"name": "r²SCAN+U (U = 1 eV on uranium), with Bader's analysis of the density", "program": "our DFT code", "known_error": "In our tests on over 100 crystals, our DFT code's and VASP's mean charges of an element differed by 0.01 e in the median, and by about 0.3 e at most, in perchlorates, where our DFT code's match a calculation with all the electrons."}, "notes": ["A Bader charge is not an oxidation state: in a salt it's usually smaller, and in an alloy it also counts how the atoms share the space.", "Our own script averages the atoms' charges, and gives any maximum of the density on a bond between two like atoms of a non-metal or metalloid to those atoms.", "The values leave out spin–orbit coupling.", "The remaining notes are on the crystal's structure and ground state.", "The ground state's moments on uranium are the spins alone, without the orbital moments that spin–orbit coupling brings. The real moments on uranium, and their order, may be quite different, or they may vanish.", "In our tests on UO₂, CeO₂ and CeF₃, the gap in r²SCAN+U was about 1 to 3 eV too narrow (against the measured gaps in Chen and Kaltsoyannis, J. Phys. Chem. C 126, 11426, 2022; Lukens et al., Chemical Science, 2023; and Itoh et al., Journal of Luminescence, 2009).", "With spin–orbit coupling a gap in r²SCAN+U is usually too narrow, so it needn't be nearer the real one than the gap without.", "r²SCAN+U can choose the wrong magnetic order, or give one to a crystal that really has none."], "caution": "The crystal's structure or ground state is in some doubt; see the notes after the results.", "structure": {"cell": {"a": 7.546, "c": 14.012}, "sites": [["K", "2b", 0, 0, 0], ["Ca", "2c", "1/3", "2/3", 0.25], ["U", "2d", "2/3", "1/3", 0.25], ["Br", "12i", 0.003, 0.366, 0.1325]], "relaxed_in": "r²SCAN+U (U = 1 eV on uranium)", "starting_structure": "a calculated one from the Alexandria database"}, "values": {"mean_charges_e": {"K": 0.87, "Ca": 1.57, "U": 2.03, "Br": -0.75}, "mean_basin_volumes_Å3": {"K": 23.4, "Ca": 13.9, "U": 23.0, "Br": 45.3}}, "ground_state": {"method": "r²SCAN+U", "program": "our DFT code", "energy_above_hull_meV_per_atom": 18, "magnetic_order": "ferromagnetic", "kind_of_order_is_decided_in_this_method": false}, "notes_on_the_results": {"notes": ["The basins leave out 4% of the cell, where the density is under 0.001 electrons per bohr³.", "The remaining notes are on the crystal's structure and ground state.", "The magnetic order is undecided, since the lowest states are too close to rank with confidence. The spins lie 7.5 Å or more apart and hardly couple, so they would be paramagnetic at all but the lowest temperatures."]}, "run_times": {"this_property": ["Our DFT code, r²SCAN+U single point with Bader charges (18 atoms, 75 k-points, spin-polarised): 56 s on 16 vCPUs (Intel Xeon)."]}}